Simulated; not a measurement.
{"formula": "Cu3Nb2O8", "space_group": "P-1", "property": "a calculation that gave no result", "of": {"calculation": "a search for hops corrected by DFT", "settings": {"ion": "Cu", "by": "interstitial", "directions": 1}}, "method": {"name": "a search for hops corrected by DFT, for the crystal as relaxed in r²SCAN", "program": "UPET 0.3.1, and the DFT code"}, "notes": ["The remaining notes are on the crystal's structure and ground state.", "r²SCAN can choose the wrong magnetic order, or give one to a crystal that really has none."], "caution": "The crystal's structure or ground state is in some doubt; see the notes after the results.", "structure": {"cell": {"a": 5.185, "b": 5.467, "c": 6.037, "alpha": 73.08, "beta": 82.57, "gamma": 66.14}, "sites": [["Cu", "1a", 0, 0, 0], ["Cu", "2i", 0.4613, 0.0685, 0.24], ["Nb", "2i", 0.2202, 0.542, 0.6538], ["O", "2i", 0.1711, 0.3112, 0.4008], ["O", "2i", 0.2384, 0.2021, 0.8987], ["O", "2i", 0.2655, 0.7448, 0.833], ["O", "2i", 0.3621, 0.7379, 0.3689]], "relaxed_in": "r²SCAN", "starting_structure": "a calculated one from the Materials Project"}, "ground_state": {"method": "r²SCAN", "program": "dft", "energy_above_hull_meV_per_atom": 28, "magnetic_order": "antiferromagnetic"}, "notes_on_the_results": {"notes": ["No barrier is given for interstitial Cu, since DFT didn't settle the saddle in 10 steps from the learned potential's structure. The search ran in the learned potential PET-OMat, in a supercell of 78 atoms that repeats every 9.0 Å, with the crystal's lattice held. The interstitial is made by adding Cu²⁺, against a uniform background charge. As the potential relaxes it in this supercell, without DFT, the interstitial can rest in several forms. Form A is at (0.25, 0.56, 0.12), with 3 O at 1.90 to 2.16 Å, 2 more O at 2.33 to 2.36 Å and 2 Cu at 2.55 Å. Form B, which is as low, is a pair of Cu atoms 2.61 Å apart that share one Cu1 site. Form C, which is 0.12 eV higher, is at (0.50, 0.50, 0.00), with 2 O at 1.84 Å and 2 Cu at 2.59 Å. Form D, which is 0.46 eV higher, is a pair of Cu atoms 2.48 Å apart that share one Cu2 site. In r²SCAN, form A is the lowest, and form B is 0.15 eV higher and form C is 0.50 eV higher. Energies are counted from the interstitial's lowest form, and the potential's values, in the same supercell, are in brackets. Those values, all of the potential's other figures below and the lengths of the hops come from structures that the potential relaxed and DFT didn't. The interstitial's hops calculated in r²SCAN are one from form A to form B, in which 2 atoms move together, by 1.29 and 0.98 Å, with its saddle at 0.18 eV (0.07); one from form A to form C, of 1.37 Å, at 1.05 eV (0.15). DFT's steps broke off before they had settled the saddle at 1.05 eV, so that energy is only the last step's, and is no result. The potential's own energies, on structures that it relaxed and DFT didn't, give 0.15 eV in this supercell. Taken as they stand, DFT's give a path along [1 −1 0] at 1.05 eV. That figure comes from a run that broke down, so it is no result. For such a defect a potential can be much farther from DFT than for a simple ion in a salt. In the supercell the potential has 0.15 eV for the saddle that limits its own easiest path, and on the same structures, with no atom moved, a second potential, MACE-MPA-0, has 0.13 eV.", "The remaining notes are on the crystal's structure and ground state.", "Without a U, the gap in r²SCAN of a compound with moments on an open d shell can be several times too narrow."]}, "run_times": {"this_calculation": ["The learned potential PET-OMat, relaxations and nudged elastic bands for an interstitial's hops, then single points of the smaller cell in MACE-MPA-0 (79 atoms, at least 28 paths, minima and saddles relaxed again with 313 atoms): 44 min on 16 vCPUs (Intel Xeon).", "The learned potential PET-OMat, finite-difference Hessian to precondition DFT's steps, 5 runs (79 atoms): 56 to 65 s each on 4 vCPUs (AMD EPYC), summing to 5.1 min.", "r²SCAN single point, 29 runs (79 atoms, 1 k-point, spin-polarised, charged cell): 41 to 71 s each on 4 vCPUs, summing to 27 min.", "r²SCAN single point, 3 runs (79 atoms, 1 k-point, spin-polarised, charged cell): 56 to 58 s each on 4 vCPUs (AMD EPYC), summing to 2.9 min.", "Together these used 14 vCPU-hours."]}}